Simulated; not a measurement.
{"formula": "Na2BaBr4", "space_group": "Cmcm", "property": "band gap", "method": {"name": "HSE06, without phonons or spin–orbit coupling, but for the values that name the coupling", "program": "dft"}, "notes": ["HSE06's band edges were sought on its k-mesh, at points where the ground state's bands lie at or near their edges, and where its own levels pointed to a narrower gap. So a place that symmetry doesn't fix is usually taken from those bands, and is only rough.", "The change that spin–orbit coupling makes to the gap is from HSE06 made self-consistent with it.", "Coordinates of k are in the reciprocal axes of the conventional cell."], "values": {"band_gap_eV": 5.25, "gap_type": "indirect", "valence_top_at": "Γ", "conduction_bottom_at": "zone-boundary point k = (0, 1, 0)", "least_direct_gap_eV": 5.46, "least_direct_gap_at": "near k = (0, 0.84, 0)", "band_gap_with_spin_orbit_eV": 5.12, "least_direct_gap_with_spin_orbit_eV": 5.35}, "structure": {"cell": {"a": 4.375, "b": 13.616, "c": 14.152}, "sites": [["Na", "8f", 0, 0.3702, 0.0607], ["Ba", "4c", 0, 0.1136, 0.25], ["Br", "4a", 0, 0, 0], ["Br", "4c", 0, 0.4424, 0.25], ["Br", "8f", 0, 0.2735, 0.6174]], "relaxed_in": "r²SCAN+rVV10", "starting_structure": "a calculated one from the Alexandria database"}, "ground_state": {"method": "r²SCAN+rVV10", "program": "dft", "energy_above_hull_meV_per_atom": 35, "band_gap_eV": 4.56, "magnetic_order": "none"}, "notes_on_the_results": {"on_the_method": {"known_error": "In our tests on ten ionic halides to which it gave 4 to 6 eV, HSE06 was 1.1 to 2.6 eV narrower than the measured band gap."}}, "run_times": {"this_property": ["HSE06 single point with band energies (14 atoms, 12 k-points, bands at 4 k-points): 13 s on 16 vCPUs (Intel Xeon).", "r²SCAN+SOC single point with band energies (14 atoms, 24 k-points, with a search for the band edges over many further k-points): 12 s on 16 vCPUs (Intel Xeon).", "HSE06+SOC single point with band energies (14 atoms, 12 k-points, bands at 1 k-point): 29 s on 16 vCPUs (AMD EPYC).", "r²SCAN single point, 2 runs (14 atoms): 19 s (24 k-points) and 24 s (96 k-points) on 4 vCPUs (Intel Xeon).", "r²SCAN single point with band energies (14 atoms, 24 k-points, bands at 60 k-points): 12 s on 16 vCPUs (Intel Xeon).", "r²SCAN single point with band energies, 2 runs (14 atoms, 24 k-points, bands at 10 k-points): 19 to 20 s each on 4 vCPUs (Intel Xeon).", "Together these used 23 vCPU-minutes."]}}